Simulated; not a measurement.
{"formula": "NaHAt", "space_group": "P-1", "property": "relaxed structure and formation energy", "method": {"name": "r²SCAN+rVV10", "program": "our DFT code", "known_error": "On compounds with a large volume per atom in our tests, it missed measured formation enthalpies by 0.06 eV per atom and volumes by 1.7% on average."}, "notes": ["The values with spin–orbit coupling rest on a further run, with no atom moved. All the others leave it out. In our tests on six compounds, our DFT code and VASP differed by 0.01 eV per atom on average in the coupling's effect on the formation energy.", "The hull is built from a list of measured and predicted phases of these elements, in the same method. Most of those were relaxed by a learned potential and then loosely by DFT, which in a few left the potential's cell as it was.", "The formation energy leaves out zero-point energy, which matters with so much hydrogen.", "The formation energy is relative to bcc Na, H₂ molecules and solid At₂ (a calculated form, as the solid has never been made).", "Our list of phases has no other structure of this formula, so none was compared.", "Nearly all the compounds of At from which the hull is built are copies of like elements' compounds, so a missing competing phase is likelier than usual.", "Spin–orbit coupling, left out unless a result names it, is strong in At. In our r²SCAN tests it raised four astatides' formation energies by 0.2 eV per At atom, lowered KAtF₄'s by as much, and narrowed the astatides' gaps by up to 0.9 eV.", "Astatine has no stable isotope, so this crystal is radioactive.", "The gap in r²SCAN+rVV10 is typically 20 to 30% too narrow, by our tests.", "With spin–orbit coupling a gap in r²SCAN+rVV10 is usually too narrow, so it needn't be nearer the real one than the gap without."], "structure": {"cell": {"a": 5.326, "b": 5.673, "c": 6.608, "alpha": 88.06, "beta": 89.66, "gamma": 62.95}, "sites": [["Na", "2i", 0.1585, 0.1902, 0.245], ["H", "2i", 0.4768, 0.5574, 0.0339], ["At", "2i", 0.1661, 0.172, 0.744]], "relaxed_in": "r²SCAN+rVV10", "before_relaxation": {"source": "a guess, made by putting other elements into another crystal's structure, with its cell estimated from like compounds, by learned potentials and a fit to DFT's volumes", "space_group": "P-1", "cell": {"a": 5.556, "b": 5.68, "c": 6.733, "alpha": 88.55, "beta": 89.23, "gamma": 63.56}, "sites": [["Na", "2i", 0.1685, 0.2018, 0.2358], ["H", "2i", 0.4882, 0.5451, 0.0422], ["At", "2i", 0.1704, 0.1549, 0.7361]]}}, "values": {"formation_energy_eV_per_atom": -0.79, "energy_above_hull_meV_per_atom": 52, "band_gap_eV": 3.79, "gap_is_direct": true, "least_direct_gap_eV": 3.79, "density_g_per_cm3": 4.37, "volume_Å3_per_atom": 29.62, "magnetic_order": "none", "formation_energy_with_spin_orbit_eV_per_atom": -0.713, "band_gap_with_spin_orbit_eV": 3.06, "least_direct_gap_with_spin_orbit_eV": 3.06, "dimensions_of_bonding": 3, "is_polar": false, "nearest_neighbours_Å": {"H–H": 0.75, "Na–At": 3.23}, "neighbours": {"Na": "5 At (3 at 3.23, 1 at 3.30 and 1 at 3.31 Å) [NaAt₅ trigonal bipyramid]", "H": "1 H at 0.75 Å", "At": "5 Na (3 at 3.23, 1 at 3.30 and 1 at 3.31 Å)"}, "lowest_mixture_of_other_formulas": [{"formula": "NaAt", "space_group": "Fm-3m", "share_of_atoms": 0.667, "formation_energy_eV_per_atom": -1.26, "structure_is_by_analogy": true}, {"formula": "H2", "space_group": "I4/mmm", "share_of_atoms": 0.333, "formation_energy_eV_per_atom": -0.004, "structure_is_from": "the Materials Project"}], "energy_above_that_mixture_meV_per_atom": 52}, "notes_on_the_results": {"notes": ["DFT reaches this structure both by itself and after a learned potential has taken the relaxation's first steps. No distortion of lower symmetry was looked for, except any that an order of spins or orbitals brings, so the crystal may be unstable against one.", "The relaxed crystal is itself among the listed phases, one built by analogy with a form of NaHI.", "No moments survive from a start with parallel spins.", "The band gap is direct, at Γ."]}, "run_times": {"relaxation_and_ground_state": ["The learned potential PET-MAD, first guess at the structure, which DFT may not use (6 atoms): 10 s on 4 vCPUs (AMD EPYC).", "Our DFT code, r²SCAN+rVV10 single point, 3 runs (6 atoms): from 17 s (48 k-points) to 56 s (60 k-points, spin-polarised) on 4 vCPUs (Intel Xeon), summing to 1.9 min.", "Our DFT code, r²SCAN+rVV10 relaxation, unconverged, 3 runs (6 atoms, 30 steps): from 1.9 min (60 k-points) to 6.7 min (252 k-points) on 16 vCPUs (Intel Xeon), summing to 12 min.", "Our DFT code, r²SCAN+rVV10 relaxation, 5 runs (6 atoms): from 15 s (60 k-points, 2 steps) to 69 s (48 k-points, 17 steps) on 16 vCPUs (Intel Xeon), summing to 2.7 min.", "Our DFT code, r²SCAN+rVV10 single point with band energies (6 atoms, 60 k-points, bands at 202 k-points): 11 s on 16 vCPUs (Intel Xeon).", "Our DFT code, r²SCAN+rVV10 single point with band energies (6 atoms, 60 k-points, bands at 7 k-points): 12 s on 4 vCPUs (Intel Xeon).", "Our DFT code, r²SCAN+rVV10+SOC single point with band energies, 2 runs (6 atoms, 48 k-points): 28 s (bands at 14 k-points) and 91 s (with a search for the band edges over many further k-points) on 16 vCPUs (Intel Xeon).", "Together these used 4.5 vCPU-hours."]}}